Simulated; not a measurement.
{"formula": "SrZr4Se8", "space_group": "R-3m", "property": "phonon-limited electrical resistivity", "method": {"name": "Harmonic phonons and their coupling to the electrons by linear response in r²SCAN, without spin–orbit coupling, and then the Boltzmann equation, whose result our own script scales to the converged plasma energy", "program": "dft", "known_error": "In our tests it gave 0.35 to 1.6 times the measured resistivities of 37 compounds, and typically 0.85 times."}, "notes": ["The mesh of phonons stands for a supercell 11 Å wide. The electrons' smearing of 0.4 eV, with which the phonons were calculated, can hide a weak charge-density wave. For the sums over the Fermi surface, the phonons and their coupling were interpolated onto a much denser mesh.", "The resistivity that is given without an axis is the inverse of the conductivity's mean over directions, the mean free path is a mean too, and the plasma energy a root mean square.", "The wire is a square one along the best of three directions at right angles, whose walls scatter every electron diffusely. Wires in other directions may differ: in our two tests on cubic metals, they gave up to 7% more in NiAl, and about twice as much in ReO₃.", "In our tests on 20 superconductors, λ in r²SCAN was typically 1.5 times the value inferred from experiment."], "caution": "Some of these results are doubtful; see the notes after them.", "values": {"resistivity_300K_microohm_cm": 110, "resistivity_by_axis_300K_microohm_cm": {"a": 77, "c": 760}, "resistivity_rise_300K_percent_per_K": 0.35, "resistivity_77K_microohm_cm": 22, "resistivity_of_8nm_wire_along_best_of_three_axes_300K_microohm_cm": 96, "current_weighted_mean_free_path_300K_nm": 3.1, "drude_lifetime_300K_fs": 6.0, "electronic_thermal_conductivity_by_wiedemann_franz_300K_W_per_m_K": 6.7, "plasma_energy_eV": 2.7, "plasma_energy_by_axis_eV": {"a": 3.3, "c": 0.83}, "root_mean_square_fermi_speed_1e6_m_per_s": 0.46, "states_of_both_spins_at_fermi_level_per_eV_per_atom": 0.38, "electron_phonon_coupling_lambda": 0.48, "transport_electron_phonon_coupling": 0.75, "phonon_energy_below_which_half_of_the_transport_coupling_lies_meV": 9.5, "phonon_energy_below_which_half_of_the_resistivity_at_77K_lies_meV": 7.9}, "structure": {"cell": {"a": 7.556, "c": 21.859}, "sites": [["Sr", "3a", 0, 0, 0], ["Zr", "3b", 0, 0, 0.5], ["Zr", "9d", 0.5, 0, 0.5], ["Se", "6c", 0, 0, 0.2393], ["Se", "18h", 0.1636, 0.8364, 0.5737]], "relaxed_in": "r²SCAN+rVV10", "starting_structure": "a calculated one from the Alexandria database"}, "ground_state": {"method": "r²SCAN+rVV10", "program": "dft", "energy_above_hull_meV_per_atom": 8, "magnetic_order": "none"}, "notes_on_the_results": {"notes": ["The values aren't for the structure given, but for the one to which it relaxes again in r²SCAN without dispersion forces, where its volume is 2.6% larger.", "In μΩ cm, the resistivity is 1207 times the transport coupling, λ_tr, over the square of the plasma energy in eV, times 0.98 for how fully 300 K excites the phonons, and times 0.92 for the rest: the current favours the states that scatter least, and the bands change within kT of the Fermi level. The rise with temperature and the value at 77 K are by Ziman's formula, which at 77 K lay 10 to 80% above the full Boltzmann equation in our tests.", "The mean free path isn't scaled to the converged plasma energy, and its convergence with the mesh for the Fermi surface wasn't checked. With an eighth of the points on the mesh for the Fermi surface, the resistivity comes out 2% lower, and the wire's differs by 1%. The full mesh's density of states is within 3% of the converged one. The phonons' own mesh wasn't refined. At q = (0, 0, 1.5) and q = (0.5, 0, 0.5) in the reciprocal axes of the cell that is given, where a distortion would double the primitive cell, the phonons are merely interpolated, so an instability there could be missed."]}, "run_times": {"this_property": ["r²SCAN single point, 2 runs (13 atoms): 10 s (3×3×3 k-mesh) and 29 s (245 k-points) on 4 vCPUs (Intel Xeon).", "r²SCAN relaxation (13 atoms, 100 k-points, 5 steps): 14 s on 16 vCPUs (Intel Xeon).", "r²SCAN DFPT electron–phonon coupling with its ground state, Boltzmann resistivity and Eliashberg equations (13 atoms, 108 k-points, 4-point q-mesh, 2,048-point fine k- and q-mesh): 57 min on 60 vCPUs (Intel Xeon).", "Together these used 57 vCPU-hours."]}}